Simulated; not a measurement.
{"material": "ZrO2 with Al on 6.25% of the cation sites and compensating vacancies on 1.56% of the O sites, with the dopants filling adjacent cation planes in turn, normal to the polar phase's b axis, stress-free", "series": ["ZrO2 with 2 Al on cation sites and 1 anion vacancy, in a cell of 32 formula units, stress-free: the dopants' arrangement changes", "ZrO2 with 2 X on cation sites and 1 anion vacancy, in a cell of 32 formula units, with the dopants filling adjacent cation planes in turn, normal to the polar phase's b axis, stress-free: the element X changes", "ZrO2 with 2n Al on cation sites and n anion vacancies, in a cell of 32 formula units, with the dopants filling adjacent cation planes in turn, normal to the polar phase's b axis, stress-free: the number n changes"], "method": "Plane-wave PAW DFT in our DFT code, with static nuclei, in a neutral periodic cell of 32 formula units, Zr30Al2O63. Structures were searched with the learned potential PET-MAD, which also proposed the steps, and relaxed on r²SCAN+rVV10's forces at the k-point (¼, ¼, ¼). Values in r²SCAN, PBEsol and LDA are each relaxed again in that functional, on its own lattice, and HSE06's are single points on the r²SCAN+rVV10 structures. Energies, gaps and charges are taken on four k-points that include Γ, after a search for lower electronic states, which also tries spin in the main method, and in the others if the gap is narrow. A gap is between the last filled and the first empty level there, a defect's included. The smooth cutoff is centred at 570 eV, or 510 eV in HSE06. The cell's edges are free and its angles held. The polar phase's long axis is a, its polar and spacer layers alternate along b, and its polar axis is c. Space groups are those of the pure oxides. The starting state was tested for a plateau by relaxing its atoms further, towards 0.001 eV/Å, and then its cell if they moved, and any fall of over 0.5 meV per formula unit was kept. The reversed states and any minimum on a route weren't tested so. Coordinations are Hoppe's effective ones, with their weighted bond lengths. The dopants' and vacancies' sites aren't searched again in the reversed state, so it can differ in energy. Uniform reversal is a climbing elastic band on which the rows of anions along c are held in step, as is the ions' net shift along a and b. The atoms are otherwise free. A barrier is its top over the starting state. That top wasn't tested for a second unstable direction, so a lower way may lie beside it. The polarisation is half the charge that a reversal moves along c, by Berry phases. Those phases, and the images' and the reversed state's energies, are at (¼, ¼, ¼). The steepest slope is the field along c at which the band's own path would run downhill throughout. Nothing is relaxed in a field, so it only estimates the intrinsic coercive field. Real films switch by nuclei and moving walls, at lower fields. The free path holds no atoms, and its barrier depends on the cell's size. It was searched with PET-MAD, on which its way between the saddles rests. The other methods have only the saddle that is highest in the main one.", "known_errors": ["The checks against measurements give mean differences, for r²SCAN+rVV10 unless another method is named. Our marks were set beforehand. A value's is in brackets, and changes between compositions or stresses have to be within 50% of their size, with 80% going the right way.", "The polarisation by the tetragonal route, against spontaneous ones inferred from Y-doped HfO2 films: 12% off on 3 values (mark 20%). This met our marks.", "That polarisation, against √3 times the remanent one of (111) HfO2 films with Ce, Y or Zr: 2.1 times as large on 5 values (mark 20%); the changes are 46% off; 2 of 2 go the right way. This missed our marks. A remanent value counts only the part of a film that is polar and switches.", "The steepest slope of a uniform reversal's energy against its polarisation, on the route where it's least, against the coercive fields along c of (111) HfO2 films with Ce, Y or Zr: 7.7 times as large on 5 values (mark 50%). This missed our marks. Films switch by nuclei and moving walls.", "Barriers have no measured values. Other dopants weren't checked, nor the effects of vacancies or strain.", "VASP's r²SCAN+rVV10 differs by 4% on 22 barriers (of 74 meV per formula unit on average).", "In undoped crystals, on 24 barriers (of 106 meV per formula unit on average), the differences from the RPA are 5% for r²SCAN+rVV10, 7% for r²SCAN, 5% for PBEsol, 9% for LDA and 12% for HSE06.", "The free path is searched twice, the second time harder, and the lower sound one is kept. ", "Our DFT code warns that the Berry phases' mesh is coarse, but 2×2×4 k-points changed 15 polarisations by 0.3% at most.", "Another quasi-random arrangement of the dopants changed 48 uniform barriers by 11% on average, and 37 meV per formula unit at most."], "doubts": ["Some of these results are doubtful; see the notes after them."], "starting_state": {"r²SCAN+rVV10": {"a_b_c_A": [5.267, 5.049, 5.084], "volume_per_cation_site_A3": 33.8, "by_element": {"Al": {"coordination": 5.2, "bond_A": 1.909, "bader_charge_e": 2.59}, "Zr": {"coordination": 6.5, "bond_A": 2.135, "bader_charge_e": 2.69}, "O": {"coordination": 3.2, "bond_A": 2.118, "bader_charge_e": -1.36}}, "mean_anion_shifts_from_fluorite_A": {"tetragonal_along_a": 0.363, "polar_along_c": 0.224, "antipolar_along_c": 0.243}}, "gap_eV": {"r²SCAN+rVV10": 4.1, "HSE06": 5.26}}, "uniform_reversal": {"by the tetragonal structure": {"motion": "The threefold oxygens go back through their fluorite sites, and the same layers end polar.", "barrier_meV_per_formula_unit": {"r²SCAN+rVV10": 9.0, "r²SCAN": 9.2, "PBEsol": 10.7, "LDA": 7.8, "HSE06": 10.0}, "polarisation_uC_per_cm2": {"r²SCAN+rVV10": 37.0, "r²SCAN": 35.3, "PBEsol": 39.5, "LDA": 40.9}, "steepest_slope_as_a_field_there_and_back_MV_per_cm": {"r²SCAN+rVV10": [5.7, 8.6], "r²SCAN": [4.9, 7.5], "PBEsol": [5.5, 7.7], "LDA": [8.7, 10.4]}, "reversed_state's_energy_meV_per_formula_unit": {"r²SCAN+rVV10": -3.5, "r²SCAN": -3.0, "PBEsol": -0.3, "LDA": -4.0}, "r²SCAN+rVV10": {"tetragonal_minimum": "yes", "note": "A structure on the way lies below both polar states, so they're only metastable against it.", "anions'_mean_travel_against_the_cations_A": 0.401, "effective_charge_of_an_anion_over_that_travel_e": -1.98, "images": {"charge_switched_uC_per_cm2": [0.0, 5.1, 10.1, 14.3, 23.8, 32.9, 43.0, 49.1, 54.9, 60.3, 66.6, 69.6, 74.0], "energy_meV_per_formula_unit": [0.0, 3.5, 8.1, 9.0, 1.8, -14.0, -21.3, -18.4, -11.8, -6.0, -3.0, -3.0, -3.5], "largest_force_left_eV_per_A": 0.04}}, "top": {"r²SCAN+rVV10": {"a_b_c_A": [5.24, 5.07, 5.085], "volume_per_cation_site_A3": 33.77, "by_element": {"Al": {"coordination": 4.4, "bond_A": 1.855, "bader_charge_e": 2.58}, "Zr": {"coordination": 6.3, "bond_A": 2.133, "bader_charge_e": 2.69}, "O": {"coordination": 3.1, "bond_A": 2.11, "bader_charge_e": -1.36}}, "mean_anion_shifts_from_fluorite_A": {"tetragonal_along_a": 0.326, "polar_along_c": 0.14, "antipolar_along_c": 0.138}}, "gap_eV": {"r²SCAN+rVV10": 4.27, "HSE06": 5.42}}}, "with the layers changing roles": {"motion": "The spacer layers turn polar as the polar ones turn into spacers. Halfway is the Pbcn structure, or the tetragonal one where the antipolar shift vanishes.", "no_band_to_a_reversed_state": "In r²SCAN+rVV10 the reversed state relaxed to a structure nearer to the tetragonal phase. It ended 0.17 Å rms from the pure tetragonal phase, with 0 atoms over 0.7 Å from its sites, and 8% of the way to the antipolar phase."}, "across the cation planes": {"motion": "The threefold oxygens go on through a plane of cations, by the Pbcm structure. That moves charge the opposite way to the other two routes.", "barrier_meV_per_formula_unit": {"r²SCAN+rVV10": 143.8, "r²SCAN": 155.6, "PBEsol": 145.5, "LDA": 143.6, "HSE06": 174.1}, "polarisation_uC_per_cm2": {"r²SCAN+rVV10": 75.1, "r²SCAN": 76.7, "PBEsol": 74.2, "LDA": 73.9}, "steepest_slope_as_a_field_there_and_back_MV_per_cm": {"r²SCAN+rVV10": [13.5, 15.5], "r²SCAN": [14.5, 17.9], "PBEsol": [14.0, 15.9], "LDA": [14.3, 16.3]}, "reversed_state's_energy_meV_per_formula_unit": {"r²SCAN+rVV10": 0.1, "r²SCAN": 0.1, "PBEsol": 0.1, "LDA": 0.1}, "r²SCAN+rVV10": {"anions'_mean_travel_against_the_cations_A": 0.802, "effective_charge_of_an_anion_over_that_travel_e": -2.0, "images": {"charge_switched_uC_per_cm2": [0.0, 9.1, 20.6, 35.4, 53.8, 73.5, 96.5, 115.5, 128.9, 141.1, 150.1], "energy_meV_per_formula_unit": [0.0, 8.2, 37.8, 78.4, 124.4, 143.7, 120.7, 83.0, 41.2, 8.1, 0.1], "largest_force_left_eV_per_A": 0.06}}, "top": {"r²SCAN+rVV10": {"a_b_c_A": [5.261, 4.99, 5.032], "volume_per_cation_site_A3": 33.03, "by_element": {"Al": {"coordination": 4.8, "bond_A": 1.883, "bader_charge_e": 2.59}, "Zr": {"coordination": 6.0, "bond_A": 2.122, "bader_charge_e": 2.67}, "O": {"coordination": 3.0, "bond_A": 2.091, "bader_charge_e": -1.35}}, "mean_anion_shifts_from_fluorite_A": {"tetragonal_along_a": 0.347, "polar_along_c": 0.606, "antipolar_along_c": 0.632}}, "gap_eV": {"r²SCAN+rVV10": 3.74, "HSE06": 4.82}}}}, "easiest_uniform_route": {"r²SCAN+rVV10": "by the tetragonal structure", "r²SCAN": "by the tetragonal structure", "PBEsol": "by the tetragonal structure", "LDA": "by the tetragonal structure", "HSE06": "by the tetragonal structure"}, "lowest_free_path_found": {"search": "PET-MAD relaxed 8 paths, towards 2 reversed states. The one that was kept, by its r²SCAN+rVV10 top, began as the route by the tetragonal structure, taken as a moving front. It has 1 high summit in PET-MAD, of which r²SCAN+rVV10 refined 1.", "barrier_meV_per_formula_unit": {"r²SCAN+rVV10": 6.4, "r²SCAN": 6.8, "PBEsol": 7.5, "LDA": 4.6, "HSE06": 7.2}, "PET-MAD": {"deepest_well_on_the_way_under_both_polar_states_meV_per_formula_unit": 9}, "r²SCAN+rVV10": {"barrier_eV_per_cell": 0.2, "barrier_over_the_lowest_uniform_one": 0.71, "rows_of_oxygen_at_the_top": {"under a fifth of the way": 2, "on their way": 6, "over four fifths of the way": 0}}, "top": {"r²SCAN+rVV10": {"a_b_c_A": [5.243, 5.065, 5.088], "volume_per_cation_site_A3": 33.78, "by_element": {"Al": {"coordination": 4.8, "bond_A": 1.877, "bader_charge_e": 2.59}, "Zr": {"coordination": 6.3, "bond_A": 2.132, "bader_charge_e": 2.69}, "O": {"coordination": 3.1, "bond_A": 2.111, "bader_charge_e": -1.36}}, "mean_anion_shifts_from_fluorite_A": {"tetragonal_along_a": 0.33, "polar_along_c": 0.139, "antipolar_along_c": 0.145}}, "gap_eV": {"r²SCAN+rVV10": 4.35, "HSE06": 5.5}}}, "changes": {"from": "ZrO2 with Al on 6.25% of the cation sites and compensating vacancies on 1.56% of the O sites, stress-free", "the barrier to uniform reversal across the cation planes, in meV per formula unit": {"r²SCAN+rVV10": 17.2, "r²SCAN": 15.9, "PBEsol": 19.0, "LDA": 21.5, "HSE06": 16.1, "methods_agree_on_the_sign": "yes"}, "the barrier on the lowest free path found, in meV per formula unit": {"r²SCAN+rVV10": -17.5, "r²SCAN": -15.3, "PBEsol": -16.9, "LDA": -21.8, "HSE06": -14.9, "methods_agree_on_the_sign": "yes", "note": "The two paths lead to different reversed states, by different routes, which the methods can rank differently."}, "the polarisation that reverses across the cation planes, in μC/cm²": {"r²SCAN+rVV10": 1.3, "r²SCAN": 1.5, "PBEsol": 2.0, "LDA": 1.6, "methods_agree_on_the_sign": "yes"}}, "r²SCAN+rVV10_structure_at_the_top_by_the_tetragonal_structure": {"cell_A": [[10.48, 0.0, 0.0], [0.0, 10.14, 0.0], [0.0, 0.0, 10.171]], "fractional_positions": {"Al": "0.0533 0.0330 0.0326; 0.0041 0.0009 0.5096", "Zr": "0.9951 0.2401 0.2559; 0.9863 0.2395 0.7493; 0.0081 0.5120 0.0044; 0.0047 0.5002 0.5023; 0.9953 0.7614 0.2659; 0.9971 0.7452 0.7401; 0.2405 0.9956 0.2650; 0.2307 0.0066 0.7587; 0.2608 0.2508 0.0032; 0.2520 0.2425 0.5070; 0.2338 0.5048 0.2505; 0.2384 0.5053 0.7530; 0.2546 0.7497 0.0012; 0.2580 0.7434 0.5034; 0.5120 0.0080 0.0047; 0.5055 0.0085 0.5025; 0.4898 0.2494 0.2555; 0.4868 0.2450 0.7496; 0.5079 0.5022 0.0058; 0.5094 0.5043 0.5047; 0.4854 0.7414 0.2542; 0.4859 0.7437 0.7540; 0.7424 0.0010 0.2532; 0.7354 0.0103 0.7477; 0.7666 0.2424 0.0009; 0.7594 0.2432 0.4967; 0.7476 0.4997 0.2564; 0.7440 0.5060 0.7583; 0.7457 0.7426 0.0199; 0.7572 0.7507 0.5085", "O": "0.1561 0.1388 0.1432; 0.0933 0.1125 0.3977; 0.1436 0.1475 0.6492; 0.1012 0.1434 0.8977; 0.0820 0.3950 0.1523; 0.1580 0.3761 0.3957; 0.0819 0.3968 0.6562; 0.1724 0.4024 0.9109; 0.1409 0.6435 0.1317; 0.1036 0.6219 0.3797; 0.1384 0.6402 0.6307; 0.1061 0.6414 0.8782; 0.0786 0.9062 0.1557; 0.1568 0.8644 0.3889; 0.0764 0.9043 0.6438; 0.1364 0.8984 0.9118; 0.4020 0.1148 0.1335; 0.3508 0.1150 0.3850; 0.3879 0.1103 0.6332; 0.3525 0.1138 0.8833; 0.3351 0.3595 0.1581; 0.4144 0.3548 0.4128; 0.3307 0.3560 0.6585; 0.4199 0.3547 0.9081; 0.3885 0.6145 0.1300; 0.3543 0.6120 0.3810; 0.3905 0.6134 0.6310; 0.3538 0.6171 0.8808; 0.3307 0.8561 0.1565; 0.4094 0.8605 0.4065; 0.3221 0.8520 0.6653; 0.4147 0.8593 0.9097; 0.6525 0.1299 0.1270; 0.6020 0.1355 0.3793; 0.6372 0.1417 0.6264; 0.6034 0.1381 0.8786; 0.5854 0.3908 0.1575; 0.6630 0.3949 0.4081; 0.5816 0.4006 0.6650; 0.6730 0.4007 0.9136; 0.6376 0.6286 0.1387; 0.6039 0.6413 0.3873; 0.6436 0.6392 0.6368; 0.6028 0.6399 0.8873; 0.5850 0.8835 0.1537; 0.6646 0.8985 0.4123; 0.5763 0.8972 0.6612; 0.6875 0.9028 0.9157; 0.9147 0.1139 0.1070; 0.8462 0.1328 0.3551; 0.8953 0.1065 0.6074; 0.8506 0.1274 0.8582; 0.8351 0.3494 0.1596; 0.9089 0.3646 0.4010; 0.8308 0.3536 0.6559; 0.9165 0.3727 0.8989; 0.8899 0.6125 0.1335; 0.8537 0.6270 0.3818; 0.8933 0.6123 0.6302; 0.8593 0.6506 0.8801; 0.8357 0.8517 0.1626; 0.9147 0.8751 0.4202; 0.8306 0.8495 0.6809"}}, "notes_on_the_results": {"doubts": ["In r²SCAN+rVV10 the band by the tetragonal structure passes through a structure 18 meV per formula unit below both polar states. The barrier that is given counts from the start, and the climb out of that structure is larger."]}, "run_times": ["tighter r²SCAN+rVV10 relaxations of the phases in our DFT code, 4 runs (95 atoms): 54 to 109 s each on 8 vCPUs (AMD EPYC 9755, AMD EPYC 9845).", "one route's r²SCAN+rVV10 relaxations and elastic bands in our DFT code, with starts and steps from PET-MAD, 3 runs (95 atoms): 350 to 986 s each on 8 vCPUs (AMD EPYC 9755).", "a search for paths with PET-MAD, and its r²SCAN+rVV10 saddles in our DFT code, 2 runs (95 atoms): 582 to 1,224 s each on 16 vCPUs (AMD EPYC 9755).", "r²SCAN+rVV10 single points in our DFT code, with a search for lower electronic states and Bader charges (95 atoms): 1,296 s on 8 vCPUs (AMD EPYC 9755).", "the phases, bands and saddle relaxed again in r²SCAN, in our DFT code, with steps from PET-MAD (95 atoms): 1,073 s on 8 vCPUs (AMD EPYC 9755).", "tighter r²SCAN relaxations of the phases in our DFT code (95 atoms): 272 s on 8 vCPUs (AMD EPYC 9755).", "r²SCAN single points in our DFT code, with a search for lower electronic states (95 atoms): 649 s on 8 vCPUs (AMD EPYC 9755).", "the phases, bands and saddle relaxed again in PBEsol, in our DFT code, with steps from PET-MAD (95 atoms): 818 s on 8 vCPUs (AMD EPYC 9755).", "tighter PBEsol relaxations of the phases in our DFT code (95 atoms): 124 s on 8 vCPUs (AMD EPYC 9755).", "PBEsol single points in our DFT code, with a search for lower electronic states (95 atoms): 136 s on 8 vCPUs (AMD EPYC 9755).", "the phases, bands and saddle relaxed again in LDA, in our DFT code, with steps from PET-MAD (95 atoms): 972 s on 8 vCPUs (AMD EPYC 9755).", "tighter LDA relaxations of the phases in our DFT code (95 atoms): 118 s on 8 vCPUs (AMD EPYC 9755).", "LDA single points in our DFT code, with a search for lower electronic states (95 atoms): 109 s on 8 vCPUs (AMD EPYC 9755).", "HSE06 single points in our DFT code, with a search for lower electronic states (95 atoms): 45 s on one H100.", "r²SCAN+rVV10 single points in our DFT code, with a search for lower electronic states and Berry phases (95 atoms): 1,185 s on 8 vCPUs (AMD EPYC 9755).", "r²SCAN single points in our DFT code, with a search for lower electronic states and Berry phases (95 atoms): 1,081 s on 8 vCPUs (AMD EPYC 9755).", "PBEsol single points in our DFT code, with a search for lower electronic states and Berry phases (95 atoms): 264 s on 8 vCPUs (AMD EPYC 9755).", "LDA single points in our DFT code, with a search for lower electronic states and Berry phases (95 atoms): 261 s on 8 vCPUs (AMD EPYC 9755)."]}